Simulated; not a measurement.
{"formula": "Sc2O3", "space_group": "Ia-3", "property": "the gap and the moments in a hybrid functional", "method": {"name": "a hybrid functional, starting from the crystal as relaxed in r²SCAN", "program": "dft", "settings": {"hybrid": "B3LYP"}, "run_in": "B3LYP", "as_run": ["The DFT code calculated the crystal as relaxed in r²SCAN, with no atom moved, in B3LYP, which has 20% exact exchange at every range, with parameters fitted to molecules."], "in_general": "Bands and any moments are made self-consistent in the hybrid from the ground state's magnetic order, with atoms held and without spin–orbit coupling. The less a crystal screens, the more exact exchange it needs. In our tests against 125 nonmagnetic solids' measured gaps, HSE06 was mostly nearer where PBE0 gave under 5 eV, which averaged 0.5 too wide. PBE0 was nearer above. Beyond 6.5 eV both fell short. The DFT code gives the levels and the moments, and our own scripts find the band edges among them."}, "notes": ["The DFT code calculated the crystal as relaxed in r²SCAN, with no atom moved, in B3LYP, which has 20% exact exchange at every range, with parameters fitted to molecules."], "structure": {"cell": {"a": 9.836}, "sites": [["Sc", "8a", 0, 0, 0], ["Sc", "24d", 0.2859, 0, 0.25], ["O", "48e", 0.0955, 0.1415, 0.6311]], "relaxed_in": "r²SCAN", "starting_structure": "a measured one from the Crystallography Open Database"}, "values": {"band_gap_by_B3LYP_in_eV": 5.96}, "notes_on_the_results": {"notes": ["Band gap (B3LYP): 5.96 eV, direct, at Γ. r²SCAN's own gap is 4.44 eV, and direct."]}, "run_times": {"this_calculation": ["B3LYP single point with band energies (40 atoms, 3×3×3 k-mesh, bands at 3 k-points): 4.8 min on 16 vCPUs (Intel Xeon)."]}}